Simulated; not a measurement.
{"formula": "LaIrSi", "space_group": "P2_13", "property": "surface energy and work function", "of": {"face": "(1 1 0)", "termination": "La, with LaIrSi at 1.01 Å beneath it as cut"}, "method": {"name": "r²SCAN on a slab", "program": "dft", "known_error": "In our r²SCAN tests, work functions were 0.2 eV too low on average and up to 0.7 (37 faces of 16 crystals), and five elements' mean surface energies within 21% of measurement; compounds' are untested."}, "notes": ["The surface stress is rough: in our test on one face of a metal, it went from 0.8 to 1.9 N/m with the mesh and the thickness.", "The cut breaks 17.2 La–Si (3.28 to 3.57 Å), 13.8 La–La (3.93 Å), 6.9 La–Ir (3.14 Å) and 3.4 Ir–Si (2.33 Å) bonds per nm², for the two new faces together.", "The slab is bare and stoichiometric. A learned potential (PET-OMat) chose its cut and starting positions, from which r²SCAN relaxed it, with its middle held. A reconstruction may have been missed, and no other thickness was tried.", "The values leave out spin–orbit coupling."], "caution": "The crystal's structure or ground state is in some doubt; see the notes after the results.", "structure": {"cell": {"a": 6.413}, "sites": [["La", "4a", 0.1114, 0.1114, 0.1114], ["Ir", "4a", 0.8245, 0.8245, 0.8245], ["Si", "4a", 0.4068, 0.4068, 0.4068]], "relaxed_in": "r²SCAN", "starting_structure": "a measured one from the Crystallography Open Database", "slab": {"atoms": 36, "thickness_A": 13.6, "surface_cell": {"a": 6.41, "b": 9.07, "gamma": 90.0}}}, "values": {"surface_energy_J_per_m2": 1.38, "work_function_eV": 2.67, "tensile_surface_stress_averaged_over_directions_N_per_m": 0.8, "outer_atoms_move_out_from_slab_middle_A": {"La": -0.3}}, "ground_state": {"method": "r²SCAN", "program": "dft", "energy_above_hull_meV_per_atom": 0, "magnetic_order": "none"}, "notes_on_the_results": {"notes": ["The remaining notes are on the crystal's structure and ground state.", "Learned potentials relaxed some other structures of this formula and put them higher, and DFT didn't calculate them, so one may still be lower."]}, "run_times": {"this_property": ["The learned potential PET-OMat, first guess at the structure, which DFT may not use (12 atoms): 8 s on 4 vCPUs (Intel Xeon).", "The learned potential PET-OMat, screening and relaxations of candidate slabs, 3 runs (at most 112 atoms): from 46 s (1 face) to 3.2 min (9 faces) on 16 vCPUs (Intel Xeon), summing to 5.4 min.", "r²SCAN relaxation in a fixed cell, 5 runs (cell with vacuum, 6 steps): from 49 s to 83 s (both of those: 24 atoms, 36 k-points) on 16 vCPUs, summing to 5.6 min.", "r²SCAN single point, 7 runs: from 29 s (12 atoms, 891 k-points) to 96 s (36 atoms, 54 k-points, cell with vacuum) on 16 vCPUs (AMD EPYC), summing to 6.1 min.", "r²SCAN single point (12 atoms, 648 k-points): 66 s on 4 vCPUs (AMD EPYC).", "Together these used 4.6 vCPU-hours.", "These runs were for 5 cuts of its faces together."]}}